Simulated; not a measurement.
{"material": "monolayer GaTe on Cd(0001)", "family": "contacts to monolayer semiconductors", "design": {"channel": "GaTe", "contact": "Cd", "face": null}, "system": "monolayer GaTe on Cd(0001)", "channel": "GaTe", "contact": "Cd", "contact_structure": "hcp", "contact_face": "(0001)", "method": "One unstrained sheet on a slab of the contact, relaxed in r²SCAN+rVV10 by our DFT code, with 0.1 eV of Gaussian smearing, from a structure that the learned potential PET-MAD had chosen and relaxed. The free sheet's HSE06 band edges, with spin–orbit shifts from r²SCAN in VASP, are placed by the electrostatic potential at the sheet's innermost atoms. The values are the cells' weighted mean.", "check_against_measurements": {"summary": "Against published spectra of 18 monolayers on clean conductors (such as those of Bruix et al.), hole barriers were 0.20 eV off (root mean square, and 0.64 at worst), and the change from one channel to another 0.13 eV off, while three monolayer transistors' electron barriers (Xing et al. and Liu et al.) were 0.16 to 0.63 eV under the calculated ones. The change from one contact to another is much less sure: in those spectra it was 0.23 eV off, no better than predicting no change (0.20), and in devices, mostly of thicker flakes that were calculated as one sheet, it was 0.34 eV off against 0.42, a gain that rests on one laboratory's series, with only 5 of 14 large calculated changes measured at half their size or more. One more measured contact gave no result, as its relaxation didn't settle. A later comparison, with one spectrum each of MoSSe, WSSe, PtTe₂, phosphorene, arsenene and PbI₂ (such as that of Sakano et al.), was worse: their hole barriers were 0.38 eV off (0.73 for phosphorene), and a change of channel 0.41 eV, against 0.73 for predicting none. Beyond those, only the dichalcogenides of Mo and W, PtSe₂, InSe and GaSe were compared. The other properties, the metallic compounds and most of the other contacts weren't.", "properties": {"electron barrier": {"bar": "missed, with an error of 0.23 eV in a change of contact in spectra, against 0.20 for predicting no change, though it met the bar in devices and, over all the spectra, for a change of channel", "least_change_taken_as_resolved": "0.45 eV"}, "hole barrier": {"bar": "missed, with an error of 0.23 eV in a change of contact in spectra, against 0.20 for predicting no change, though it met the bar in devices and, over all the spectra, for a change of channel", "least_change_taken_as_resolved": "0.45 eV"}}, "failed": {"a barrier's change between two contacts, against spectra": "an error in a change of 0.23 eV, against a bar of 0.40 and 0.20 for predicting no change, though it beat that against devices"}}, "limits": "This is an ideal, clean and static contact to an undoped sheet, unlike a metal that is evaporated straight onto one. The free sheet's edges are moved rigidly, which leaves out the contact's screening of the gap and the mixing of their states. Barriers read from transistors can be far lower. Only pure Fe, Co and Ni have spin, and no charge density wave is looked for, though a contact's free top layer can relax into one. The sheet can shift one thin slab's work function by up to about 0.3 eV.", "definitions": "The electron barrier is the sheet's conduction edge less the Fermi level, and the hole barrier the Fermi level less its valence edge. The spacing is between the two facing planes of atoms. The work of separation parts the two without letting either relax.", "free_sheet": {"structure": "GaSe type", "lattice_A": [4.064, 4.064], "ionisation_energy_eV": 5.626, "electron_affinity_eV": 3.504}, "values": {"electron_barrier_eV": 0.329, "hole_barrier_eV": 1.794, "work_function_of_slab_underside_eV": 3.935, "vacuum_level_change_on_adding_sheet_eV": -0.092, "rigid_work_of_separation_J_per_m2": 0.349, "spacing_between_outer_planes_A": 3.47}, "cells": [{"contact_thickness": "4 planes", "contact_strains": [0.0118, 0.0118], "area_A2": 100.12, "weight": 0.5, "values": {"electron_barrier_eV": 0.348, "hole_barrier_eV": 1.775, "work_function_of_slab_underside_eV": 3.971, "vacuum_level_change_on_adding_sheet_eV": -0.11, "rigid_work_of_separation_J_per_m2": 0.345, "spacing_between_outer_planes_A": 3.469}, "largest_force_eV_per_A": 0.009, "structure_from_learned_potential": {"cell_A": [[-2.032, 10.558, 0.0], [-8.128, -7.039, 0.0], [0.0, 0.0, 30.96]], "symbols": ["Ga", "Ga", "Te", "Te", "Ga", "Ga", "Te", "Te", "Ga", "Ga", "Te", "Te", "Ga", "Ga", "Te", "Te", "Ga", "Ga", "Te", "Te", "Ga", "Ga", "Te", "Te", "Ga", "Ga", "Te", "Te", "Cd", "Cd", "Cd", "Cd", "Cd", "Cd", "Cd", "Cd", "Cd", "Cd", "Cd", "Cd", "Cd", "Cd", "Cd", "Cd", "Cd", "Cd", "Cd", "Cd", "Cd", "Cd", "Cd", "Cd", "Cd", "Cd", "Cd", "Cd", "Cd", "Cd", "Cd", "Cd", "Cd", "Cd", "Cd", "Cd", "Cd", "Cd", "Cd", "Cd", "Cd", "Cd", "Cd", "Cd", "Cd", "Cd", "Cd", "Cd", "Cd", "Cd", "Cd", "Cd"], "positions_A": [[-15.173, -1.354, 22.69], [-15.172, -1.366, 20.264], [-15.175, 0.99, 23.96], [-15.168, 0.991, 18.995], [-17.205, 2.165, 22.69], [-17.212, 2.163, 20.264], [-17.204, 4.512, 23.954], [-17.202, 4.504, 18.973], [-13.141, 2.166, 22.7], [-13.139, 2.162, 20.28], [-13.139, 4.514, 23.959], [-13.138, 4.5, 18.988], [-15.172, 5.685, 22.69], [-15.176, 5.678, 20.263], [-15.172, 8.031, 23.955], [-15.172, 8.024, 18.974], [-9.076, 2.166, 22.687], [-9.075, 2.167, 20.258], [-9.078, 4.511, 23.955], [-9.073, 4.508, 18.965], [-11.109, 5.684, 22.686], [-11.102, 5.682, 20.259], [-11.109, 8.029, 23.954], [-11.108, 8.026, 18.97], [-13.14, 9.204, 22.688], [-13.141, 9.194, 20.262], [-13.136, 11.548, 23.957], [-13.146, 11.545, 18.988], [-0.006, -0.002, 15.518], [-1.249, 2.71, 15.47], [-2.967, 0.272, 15.601], [-4.687, -2.161, 15.621], [-6.41, -4.595, 15.504], [-2.504, 5.417, 15.462], [-4.215, 2.979, 15.492], [-5.931, 0.543, 15.573], [-7.654, -1.889, 15.494], [-3.754, 8.122, 15.602], [-5.475, 5.692, 15.548], [-7.189, 3.251, 15.47], [-8.91, 0.811, 15.477], [-1.563, -0.722, 12.64], [-2.813, 1.985, 12.64], [-4.533, -0.451, 12.64], [-6.252, -2.888, 12.64], [-7.971, -5.324, 12.64], [-4.064, 4.692, 12.64], [-5.783, 2.256, 12.64], [-7.502, -0.18, 12.64], [-1.094, 4.422, 12.64], [-5.314, 7.4, 12.64], [-7.034, 4.963, 12.64], [-8.753, 2.527, 12.64], [-2.344, 7.129, 12.64], [0.0, 0.0, 9.849], [-1.25, 2.707, 9.849], [-2.97, 0.271, 9.849], [-4.689, -2.166, 9.849], [-6.408, -4.602, 9.849], [-2.501, 5.414, 9.849], [-4.22, 2.978, 9.849], [-5.94, 0.541, 9.849], [-7.659, -1.895, 9.849], [-3.751, 8.122, 9.849], [-5.471, 5.685, 9.849], [-7.19, 3.249, 9.849], [-8.909, 0.812, 9.849], [-1.563, -0.722, 7.0], [-2.813, 1.985, 7.0], [-4.533, -0.451, 7.0], [-6.252, -2.888, 7.0], [-7.971, -5.324, 7.0], [-4.064, 4.692, 7.0], [-5.783, 2.256, 7.0], [-7.502, -0.18, 7.0], [-1.094, 4.422, 7.0], [-5.314, 7.4, 7.0], [-7.034, 4.963, 7.0], [-8.753, 2.527, 7.0], [-2.344, 7.129, 7.0]]}, "structure_after_dft": {"cell_A": [[-2.032, 10.558, 0.0], [-8.128, -7.039, 0.0], [0.0, 0.0, 30.96]], "symbols": ["Ga", "Ga", "Te", "Te", "Ga", "Ga", "Te", "Te", "Ga", "Ga", "Te", "Te", "Ga", "Ga", "Te", "Te", "Ga", "Ga", "Te", "Te", "Ga", "Ga", "Te", "Te", "Ga", "Ga", "Te", "Te", "Cd", "Cd", "Cd", "Cd", "Cd", "Cd", "Cd", "Cd", "Cd", "Cd", "Cd", "Cd", "Cd", "Cd", "Cd", "Cd", "Cd", "Cd", "Cd", "Cd", "Cd", "Cd", "Cd", "Cd", "Cd", "Cd", "Cd", "Cd", "Cd", "Cd", "Cd", "Cd", "Cd", "Cd", "Cd", "Cd", "Cd", "Cd", "Cd", "Cd", "Cd", "Cd", "Cd", "Cd", "Cd", "Cd", "Cd", "Cd", "Cd", "Cd", "Cd", "Cd"], "positions_A": [[-15.176, -1.357, 22.679], [-15.173, -1.368, 20.25], [-15.18, 0.985, 23.948], [-15.169, 0.993, 18.999], [-17.207, 2.161, 22.682], [-17.214, 2.164, 20.254], [-17.205, 4.51, 23.936], [-17.203, 4.503, 18.968], [-13.142, 2.16, 22.701], [-13.14, 2.161, 20.277], [-13.141, 4.513, 23.945], [-13.142, 4.496, 18.989], [-15.171, 5.682, 22.677], [-15.179, 5.679, 20.248], [-15.175, 8.028, 23.938], [-15.176, 8.027, 18.969], [-9.078, 2.158, 22.672], [-9.076, 2.165, 20.242], [-9.08, 4.504, 23.934], [-9.078, 4.508, 18.964], [-11.111, 5.681, 22.676], [-11.104, 5.683, 20.246], [-11.111, 8.025, 23.94], [-11.11, 8.028, 18.966], [-13.142, 9.198, 22.677], [-13.143, 9.193, 20.248], [-13.135, 11.541, 23.944], [-13.154, 11.547, 18.987], [-0.001, -0.002, 15.491], [-1.249, 2.707, 15.439], [-2.965, 0.271, 15.617], [-4.689, -2.161, 15.654], [-6.407, -4.596, 15.474], [-2.502, 5.417, 15.438], [-4.216, 2.978, 15.457], [-5.934, 0.545, 15.536], [-7.654, -1.89, 15.464], [-3.752, 8.121, 15.606], [-5.473, 5.69, 15.521], [-7.189, 3.251, 15.458], [-8.91, 0.812, 15.454], [-1.563, -0.722, 12.636], [-2.813, 1.985, 12.636], [-4.533, -0.451, 12.636], [-6.252, -2.888, 12.636], [-7.971, -5.324, 12.636], [-4.064, 4.692, 12.636], [-5.783, 2.256, 12.636], [-7.502, -0.18, 12.636], [-1.094, 4.422, 12.636], [-5.314, 7.4, 12.636], [-7.034, 4.963, 12.636], [-8.753, 2.527, 12.636], [-2.344, 7.129, 12.636], [0.0, 0.0, 9.856], [-1.25, 2.707, 9.856], [-2.97, 0.271, 9.856], [-4.689, -2.166, 9.856], [-6.408, -4.602, 9.856], [-2.501, 5.414, 9.856], [-4.22, 2.978, 9.856], [-5.94, 0.541, 9.856], [-7.659, -1.895, 9.856], [-3.751, 8.122, 9.856], [-5.471, 5.685, 9.856], [-7.19, 3.249, 9.856], [-8.909, 0.812, 9.856], [-1.563, -0.722, 7.037], [-2.813, 1.985, 7.037], [-4.533, -0.451, 7.037], [-6.252, -2.888, 7.037], [-7.971, -5.324, 7.037], [-4.064, 4.692, 7.037], [-5.783, 2.256, 7.037], [-7.502, -0.18, 7.037], [-1.094, 4.422, 7.037], [-5.314, 7.4, 7.037], [-7.034, 4.963, 7.037], [-8.753, 2.527, 7.037], [-2.344, 7.129, 7.037]]}}, {"contact_thickness": "5 planes", "contact_strains": [0.0118, 0.0118], "area_A2": 100.12, "weight": 0.5, "values": {"electron_barrier_eV": 0.309, "hole_barrier_eV": 1.813, "work_function_of_slab_underside_eV": 3.898, "vacuum_level_change_on_adding_sheet_eV": -0.074, "rigid_work_of_separation_J_per_m2": 0.354, "spacing_between_outer_planes_A": 3.47}, "largest_force_eV_per_A": 0.006, "structure_from_learned_potential": {"cell_A": [[-2.032, 10.558, 0.0], [-8.128, -7.039, 0.0], [0.0, 0.0, 33.756]], "symbols": ["Ga", "Ga", "Te", "Te", "Ga", "Ga", "Te", "Te", "Ga", "Ga", "Te", "Te", "Ga", "Ga", "Te", "Te", "Ga", "Ga", "Te", "Te", "Ga", "Ga", "Te", "Te", "Ga", "Ga", "Te", "Te", "Cd", "Cd", "Cd", "Cd", "Cd", "Cd", "Cd", "Cd", "Cd", "Cd", "Cd", "Cd", "Cd", "Cd", "Cd", "Cd", "Cd", "Cd", "Cd", "Cd", "Cd", "Cd", "Cd", "Cd", "Cd", "Cd", "Cd", "Cd", "Cd", "Cd", "Cd", "Cd", "Cd", "Cd", "Cd", "Cd", "Cd", "Cd", "Cd", "Cd", "Cd", "Cd", "Cd", "Cd", "Cd", "Cd", "Cd", "Cd", "Cd", "Cd", "Cd", "Cd", "Cd", "Cd", "Cd", "Cd", "Cd", "Cd", "Cd", "Cd", "Cd", "Cd", "Cd", "Cd", "Cd"], "positions_A": [[-15.171, -1.353, 25.487], [-15.169, -1.364, 23.061], [-15.172, 0.992, 26.756], [-15.165, 0.992, 21.792], [-17.203, 2.166, 25.486], [-17.209, 2.164, 23.061], [-17.202, 4.513, 26.751], [-17.2, 4.506, 21.771], [-13.138, 2.167, 25.496], [-13.137, 2.163, 23.076], [-13.137, 4.516, 26.755], [-13.136, 4.502, 21.785], [-15.17, 5.686, 25.486], [-15.174, 5.679, 23.061], [-15.17, 8.032, 26.751], [-15.169, 8.026, 21.772], [-9.074, 2.167, 25.483], [-9.073, 2.168, 23.056], [-9.075, 4.512, 26.751], [-9.071, 4.51, 21.763], [-11.106, 5.685, 25.483], [-11.1, 5.683, 23.056], [-11.107, 8.03, 26.75], [-11.105, 8.027, 21.767], [-13.138, 9.205, 25.484], [-13.139, 9.195, 23.059], [-13.134, 11.55, 26.753], [-13.143, 11.547, 21.785], [-0.007, -0.001, 18.325], [-1.25, 2.71, 18.279], [-2.968, 0.272, 18.405], [-4.688, -2.162, 18.423], [-6.41, -4.596, 18.312], [-2.504, 5.417, 18.272], [-4.216, 2.979, 18.3], [-5.933, 0.542, 18.379], [-7.656, -1.89, 18.303], [-3.755, 8.122, 18.405], [-5.475, 5.692, 18.353], [-7.19, 3.251, 18.279], [-8.911, 0.811, 18.285], [-1.563, -0.722, 15.445], [-2.813, 1.985, 15.445], [-4.533, -0.451, 15.445], [-6.252, -2.888, 15.445], [-7.971, -5.324, 15.445], [-4.064, 4.692, 15.445], [-5.783, 2.256, 15.445], [-7.502, -0.18, 15.445], [-1.094, 4.422, 15.445], [-5.314, 7.4, 15.445], [-7.034, 4.963, 15.445], [-8.753, 2.527, 15.445], [-2.344, 7.129, 15.445], [0.0, 0.0, 12.649], [-1.25, 2.707, 12.649], [-2.97, 0.271, 12.649], [-4.689, -2.166, 12.649], [-6.408, -4.602, 12.649], [-2.501, 5.414, 12.649], [-4.22, 2.978, 12.649], [-5.94, 0.541, 12.649], [-7.659, -1.895, 12.649], [-3.751, 8.122, 12.649], [-5.471, 5.685, 12.649], [-7.19, 3.249, 12.649], [-8.909, 0.812, 12.649], [-1.563, -0.722, 9.862], [-2.813, 1.985, 9.862], [-4.533, -0.451, 9.862], [-6.252, -2.888, 9.862], [-7.971, -5.324, 9.862], [-4.064, 4.692, 9.862], [-5.783, 2.256, 9.862], [-7.502, -0.18, 9.862], [-1.094, 4.422, 9.862], [-5.314, 7.4, 9.862], [-7.034, 4.963, 9.862], [-8.753, 2.527, 9.862], [-2.344, 7.129, 9.862], [0.0, 0.0, 7.0], [-1.25, 2.707, 7.0], [-2.97, 0.271, 7.0], [-4.689, -2.166, 7.0], [-6.408, -4.602, 7.0], [-2.501, 5.414, 7.0], [-4.22, 2.978, 7.0], [-5.94, 0.541, 7.0], [-7.659, -1.895, 7.0], [-3.751, 8.122, 7.0], [-5.471, 5.685, 7.0], [-7.19, 3.249, 7.0], [-8.909, 0.812, 7.0]]}, "structure_after_dft": {"cell_A": [[-2.032, 10.558, 0.0], [-8.128, -7.039, 0.0], [0.0, 0.0, 33.756]], "symbols": ["Ga", "Ga", "Te", "Te", "Ga", "Ga", "Te", "Te", "Ga", "Ga", "Te", "Te", "Ga", "Ga", "Te", "Te", "Ga", "Ga", "Te", "Te", "Ga", "Ga", "Te", "Te", "Ga", "Ga", "Te", "Te", "Cd", "Cd", "Cd", "Cd", "Cd", "Cd", "Cd", "Cd", "Cd", "Cd", "Cd", "Cd", "Cd", "Cd", "Cd", "Cd", "Cd", "Cd", "Cd", "Cd", "Cd", "Cd", "Cd", "Cd", "Cd", "Cd", "Cd", "Cd", "Cd", "Cd", "Cd", "Cd", "Cd", "Cd", "Cd", "Cd", "Cd", "Cd", "Cd", "Cd", "Cd", "Cd", "Cd", "Cd", "Cd", "Cd", "Cd", "Cd", "Cd", "Cd", "Cd", "Cd", "Cd", "Cd", "Cd", "Cd", "Cd", "Cd", "Cd", "Cd", "Cd", "Cd", "Cd", "Cd", "Cd"], "positions_A": [[-15.174, -1.356, 25.378], [-15.171, -1.364, 22.948], [-15.178, 0.986, 26.647], [-15.166, 0.995, 21.694], [-17.204, 2.161, 25.38], [-17.21, 2.165, 22.952], [-17.204, 4.51, 26.635], [-17.202, 4.505, 21.669], [-13.141, 2.16, 25.398], [-13.139, 2.162, 22.974], [-13.14, 4.513, 26.645], [-13.14, 4.496, 21.686], [-15.17, 5.681, 25.376], [-15.176, 5.68, 22.946], [-15.174, 8.028, 26.636], [-15.173, 8.028, 21.669], [-9.078, 2.158, 25.372], [-9.076, 2.165, 22.94], [-9.079, 4.505, 26.633], [-9.076, 4.51, 21.666], [-11.11, 5.68, 25.375], [-11.104, 5.682, 22.945], [-11.11, 8.026, 26.637], [-11.108, 8.029, 21.67], [-13.141, 9.2, 25.376], [-13.142, 9.197, 22.946], [-13.135, 11.543, 26.643], [-13.152, 11.548, 21.683], [-0.003, -0.005, 18.189], [-1.25, 2.705, 18.152], [-2.966, 0.268, 18.299], [-4.691, -2.163, 18.336], [-6.41, -4.597, 18.177], [-2.504, 5.414, 18.152], [-4.217, 2.977, 18.165], [-5.933, 0.542, 18.222], [-7.656, -1.892, 18.17], [-3.755, 8.118, 18.288], [-5.475, 5.689, 18.209], [-7.19, 3.249, 18.16], [-8.911, 0.809, 18.162], [-1.563, -0.722, 15.392], [-2.813, 1.985, 15.392], [-4.533, -0.451, 15.392], [-6.252, -2.888, 15.392], [-7.971, -5.324, 15.392], [-4.064, 4.692, 15.392], [-5.783, 2.256, 15.392], [-7.502, -0.18, 15.392], [-1.094, 4.422, 15.392], [-5.314, 7.4, 15.392], [-7.034, 4.963, 15.392], [-8.753, 2.527, 15.392], [-2.344, 7.129, 15.392], [0.0, 0.0, 12.691], [-1.25, 2.707, 12.691], [-2.97, 0.271, 12.691], [-4.689, -2.166, 12.691], [-6.408, -4.602, 12.691], [-2.501, 5.414, 12.691], [-4.22, 2.978, 12.691], [-5.94, 0.541, 12.691], [-7.659, -1.895, 12.691], [-3.751, 8.122, 12.691], [-5.471, 5.685, 12.691], [-7.19, 3.249, 12.691], [-8.909, 0.812, 12.691], [-1.563, -0.722, 10.003], [-2.813, 1.985, 10.003], [-4.533, -0.451, 10.003], [-6.252, -2.888, 10.003], [-7.971, -5.324, 10.003], [-4.064, 4.692, 10.003], [-5.783, 2.256, 10.003], [-7.502, -0.18, 10.003], [-1.094, 4.422, 10.003], [-5.314, 7.4, 10.003], [-7.034, 4.963, 10.003], [-8.753, 2.527, 10.003], [-2.344, 7.129, 10.003], [0.0, 0.0, 7.232], [-1.25, 2.707, 7.232], [-2.97, 0.271, 7.232], [-4.689, -2.166, 7.232], [-6.408, -4.602, 7.232], [-2.501, 5.414, 7.232], [-4.22, 2.978, 7.232], [-5.94, 0.541, 7.232], [-7.659, -1.895, 7.232], [-3.751, 8.122, 7.232], [-5.471, 5.685, 7.232], [-7.19, 3.249, 7.232], [-8.909, 0.812, 7.232]]}}], "run_times": ["starting structure from the learned potential PET-MAD, 2 runs (80 to 93 atoms): 33 to 35 s each on 16 vCPUs (AMD EPYC).", "r²SCAN+rVV10 relaxation in our DFT code, 2 runs (80 to 93 atoms): 719 to 1,917 s each on 16 vCPUs (Intel Xeon).", "r²SCAN+rVV10 single point in our DFT code, 2 runs (80 to 93 atoms): 187 to 218 s each on 60 vCPUs (AMD EPYC).", "r²SCAN+rVV10 single points on the whole and its two parts in our DFT code, 2 runs (80 to 93 atoms): 450 to 668 s each on 16 vCPUs (AMD EPYC, Intel Xeon)."]}